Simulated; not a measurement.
{"material": "amorphous Zn₆₆Ga₁₇Ge₁₇ oxide", "nominal_atomic_percent": {"Ga": 7.54, "Ge": 7.54, "O": 55.65, "Zn": 29.27}, "how_its_cells_were_made": "The learned potential PET-MAD-S 1.6 cooled 6 melts of about 100 atoms (starting temperature 2600 to 3600 K) at 56 to 80 K/ps, with its pressure corrected to DFT's, to 45% of their starting temperature, and then to 300 K in a few ps. VASP, in r²SCAN+rVV10 without spin, then relaxed each glass's atoms and volume at 0 K. Springs kept the hot anions from pairing. So fast a quench leaves more disorder than a real glass has, and the composition may really crystallise or unmix.", "cell": "Number 3 of 6. One cell's values scatter about the glass's.", "atoms_in_the_cell": {"Ga": 6, "Ge": 8, "O": 54, "Zn": 29}, "structure": {"method": "A learned potential's quench, last relaxed in r²SCAN+rVV10 by our DFT code.", "cubic_cell_side_angstrom": 10.594, "positions_angstrom": {"Ga": [[9.4, 9.21, 6.02], [6.62, 4.2, 4.32], [2.02, 9.68, 2.79], [4.09, 1.05, 5.03], [1.58, 9.5, 5.52], [2.8, 3.14, 7.28]], "Ge": [[7.42, 3.81, 9.84], [6.19, 10.54, 8.38], [2.94, 1.81, 2.08], [0.59, 4.0, 1.81], [4.69, 5.79, 6.5], [0.01, 1.69, 6.78], [7.92, 6.42, 1.1], [10.16, 5.29, 8.55]], "O": [[1.19, 8.2, 6.77], [10.14, 6.77, 9.47], [7.84, 2.24, 10.5], [4.65, 8.97, 0.96], [0.69, 10.16, 4.01], [7.25, 4.85, 0.65], [1.63, 2.71, 1.1], [9.83, 7.8, 4.91], [1.52, 8.38, 1.49], [7.17, 1.16, 7.56], [4.51, 1.61, 1.21], [1.84, 5.58, 4.95], [2.48, 9.68, 9.28], [9.93, 5.36, 6.78], [9.91, 3.87, 0.65], [9.79, 9.95, 10.31], [2.23, 0.26, 1.3], [3.87, 4.27, 0.05], [1.05, 4.42, 8.84], [3.69, 4.72, 7.52], [2.41, 6.95, 9.87], [0.25, 3.55, 3.48], [7.1, 6.96, 2.58], [1.54, 5.46, 1.8], [3.15, 10.41, 6.16], [0.15, 10.54, 6.58], [4.8, 0.78, 9.1], [3.94, 6.54, 2.39], [9.53, 6.52, 1.78], [5.51, 9.32, 7.38], [5.93, 3.59, 8.98], [7.0, 3.35, 5.92], [7.08, 10.27, 2.07], [7.55, 7.6, 10.48], [10.21, 1.9, 8.47], [6.92, 3.08, 2.92], [8.39, 10.33, 4.92], [1.39, 2.67, 6.18], [9.5, 1.38, 2.22], [5.81, 0.8, 4.45], [2.61, 2.17, 8.81], [2.75, 8.57, 4.18], [8.45, 8.57, 7.42], [7.27, 10.09, 9.67], [5.1, 5.27, 4.8], [9.46, 2.19, 5.53], [5.97, 8.24, 4.84], [4.2, 2.35, 6.32], [3.07, 0.76, 3.55], [8.54, 4.49, 8.65], [3.28, 3.29, 3.1], [6.32, 6.09, 7.14], [3.79, 7.25, 6.74], [8.19, 5.23, 4.58]], "Zn": [[3.59, 4.74, 1.81], [8.8, 6.9, 3.65], [1.98, 3.78, 4.45], [3.38, 7.6, 0.8], [1.07, 9.74, 0.0], [8.91, 8.41, 9.29], [7.47, 1.39, 5.59], [4.49, 2.62, 10.02], [2.89, 5.2, 9.38], [6.04, 1.38, 2.47], [0.54, 6.64, 5.85], [8.83, 10.52, 1.28], [2.38, 6.71, 3.55], [3.09, 0.39, 8.04], [2.41, 7.97, 8.24], [9.84, 0.81, 3.95], [6.76, 7.96, 6.77], [6.84, 9.66, 3.9], [6.47, 9.04, 0.63], [5.41, 6.95, 3.5], [0.6, 6.82, 0.63], [9.66, 4.04, 4.89], [3.86, 10.42, 0.07], [5.84, 2.72, 7.31], [4.29, 8.79, 5.69], [8.72, 0.92, 9.31], [7.89, 5.03, 6.72], [0.93, 2.68, 9.81], [8.48, 2.92, 1.72]]}}, "density": {"method": "The volume that VASP's r²SCAN+rVV10 gave after the learned potential's quench.", "known_error": "It was 4% from the measured density (root mean square) in 45 oxide glasses and dense films.", "g_per_cm3": 5.25}, "thermal_conductivity": {"method": "Calculated by the harmonic theory of Allen and Feldman, in r²SCAN+rVV10 without spin, by our plane-wave PAW DFT code. That relaxed the cell's atoms again at its volume, to 0.003 eV/Å, and found its force constants by perturbation theory, at 500 eV and Γ. They were interpolated to 4×4×4 wavevectors, with the long-ranged forces of the Born charges. A mode's diffusivity sums its couplings to the others by the heat flux, and we gave that sum's delta function a Gaussian's standard deviation of 0.99 meV, which is four spacings of the lower half of the modes. The modes have Bose–Einstein statistics, and the structure is frozen at every temperature. Anharmonicity, the long free paths of sound waves, any electrons' heat and a film's interfaces are left out.", "known_error": "It usually reads low, and it failed its check on films. For about 55 bulk oxide glasses at room temperature, it gave a median 0.8 of the measured value, and 0.65 to 1.1 for eight in ten. About a quarter of those were measured as diffusivities, which we multiplied by our own heat capacities. For 19 oxide and nitride films the median was 0.8 too, but that range was 0.5 to 1.6, and it predicted the changes between one laboratory's films no better than assuming none. In–Zn and In–Ga–Zn oxides read 0.45 to 0.75, and no oxide of Hf or Zr could be checked. Other temperatures are nearly unchecked, and the cold values can be much lower still, as Si₃N₄'s was at 100 K.", "at_300_k_w_per_m_k": 0.753, "along_x_y_and_z_at_300_k_w_per_m_k": [0.732, 0.777, 0.749], "by_temperature_w_per_m_k": {"100 K": 0.465, "150 K": 0.588, "200 K": 0.666, "250 K": 0.717, "300 K": 0.753, "400 K": 0.796, "500 K": 0.819, "600 K": 0.833}}, "dielectric_response": {"method": "Perturbation theory in r²SCAN+rVV10 by our DFT code, on a shifted 2×2×2 mesh, with the ions' part from the harmonic modes at Γ. One soft mode can dominate that part in a cell.", "known_error": "These weren't themselves checked against measurements. In 356 oxide cells both constants were a median 2% above those of a method in VASP, whose static constant erred by about 25% against measured oxides. That one was 1.6 to 1.8 times too high for five of nine films with much La or Zr, and only 0.4 to 0.6 of the four highest measured constants, those of Nb₂O₅, SrTa₂O₆, LaLuO₃ and a bismuth borate.", "electronic_dielectric_constant": 3.82, "static_dielectric_constant": 12.4, "mean_born_charges_e": {"Ga": 2.9, "Ge": 3.35, "O": -1.96, "Zn": 2.12}}, "run_times": ["r²SCAN+rVV10 relaxation, perturbation theory with a field and Allen–Feldman sums in our DFT code (97 atoms): 2,683 s on 16 vCPUs (Intel Xeon)."]}